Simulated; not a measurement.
{"formula": "RbK2VF6", "space_group": "P2_1/c", "property": "orbital make-up of the electronic states", "method": {"name": "r²SCAN+U (U = 1 eV on V), with Löwdin's projections of the states", "program": "our DFT code", "known_error": "In our tests on eleven compounds of Cr to Ni, VASP's U, which acts on other orbitals than our DFT code's, gave the d states 1 to 9 points more of the valence edge, in one made the lowest empty state another band's, and moved the d states' centre up by up to 0.4 eV and the anion's p down by up to 0.6 in the five where those were compared, while another choice of orbitals often changes a share by 10 to 60% of itself."}, "notes": ["Our DFT code projects the states on free atoms' orbitals, made orthogonal by Löwdin's method, and our own script averages over energy, so counts and shares are approximate.", "A shell's centre is the mean energy of the middle 80% of its filled states, over all its element's atoms, and its marks are the means around their 10% and 90% points. Its count includes its share of the bonds, so a formally empty shell has one too.", "What a shell has below the lowest energy that is counted, as in the 2s bands of N, O and F, is left out, so its count can be short.", "Energies are from the valence-band top, and states are counted down to −12 eV, or −17 for Rb 4p and K 3p. A shell may have gaps between its marks, so its centre is a mean and needn't be a level. Weight in a distant band can pull a mark far out, and the centre too.", "The U lowers the filled states of the shell that it acts on and raises the empty ones, so these figures depend on its size.", "The shares of the highest filled and the lowest empty state are means over any states that are degenerate with them. Those within 0.3 eV can differ, since a flatter band nearby can outweigh that state.", "The rest of the states lies in shells that aren't named, such as most elements' outer s, or in no orbital, as between the atoms. Most metals' empty p shells aren't projected on, so their neighbours' counts and shares take in part of that weight.", "These states are calculated without spin–orbit coupling, which would split Rb 4p.", "The remaining notes are on the crystal's structure and ground state.", "In our tests on five chlorides and bromides, the gap in r²SCAN with a U was up to 1.5 eV too narrow. We have tested no fluoride, whose gap may be several eV too narrow.", "r²SCAN+U can choose the wrong magnetic order, or give one to a crystal that really has none."], "caution": "The crystal's structure or ground state is in some doubt; see the notes after the results.", "structure": {"cell": {"a": 6.131, "b": 6.494, "c": 10.584, "beta": 124.48}, "sites": [["Rb", "2a", 0, 0, 0], ["K", "4e", 0.2239, 0.0553, 0.7432], ["V", "2d", 0.5, 0, 0.5], ["F", "4e", 0.198, 0.1624, 0.4569], ["F", "4e", 0.2724, 0.7446, 0.9207], ["F", "4e", 0.4113, 0.0657, 0.2961]], "relaxed_in": "r²SCAN+U (U = 1 eV on V)", "starting_structure": "a calculated one from the Alexandria database"}, "values": {"filled_shells": {"Rb 4p": {"electrons_per_atom": 6.0, "centre_eV": -10.3, "lower_mark_eV": -10.3, "upper_mark_eV": -9.9}, "K 3p": {"electrons_per_atom": 6.0, "centre_eV": -12.99, "lower_mark_eV": -13.1, "upper_mark_eV": -12.9}, "V 3d": {"electrons_per_atom": 2.9, "centre_eV": -2.33, "lower_mark_eV": -5.5, "upper_mark_eV": 0.0}, "F 2p": {"electrons_per_atom": 5.7, "centre_eV": -4.47, "lower_mark_eV": -5.5, "upper_mark_eV": -3.6}}, "shares_within_0.3_eV_of_the_valence_band_top_percent": {"V 3d": 80, "F 2p": 18, "the rest": 2}, "shares_within_0.3_eV_of_the_conduction_band_bottom_percent": {"V 3d": 88, "F 2p": 10, "the rest": 2}, "shares_of_the_highest_filled_state_percent": {"V 3d": 79, "F 2p": 19, "the rest": 2}, "shares_of_the_lowest_empty_state_percent": {"V 3d": 88, "F 2p": 10, "the rest": 2}, "other_spins_edge_below_the_valence_band_top_eV": 3.46, "other_spins_edge_above_the_conduction_band_bottom_eV": 1.24, "top_and_bottom_have_opposite_spins": false}, "ground_state": {"method": "r²SCAN+U", "program": "our DFT code", "energy_above_hull_meV_per_atom": 23, "magnetic_order": "ferromagnetic", "kind_of_order_is_decided_in_this_method": false}, "notes_on_the_results": {"notes": ["The highest energy at which Rb 4p holds most of the states is −10.22 eV, and the next band begins 4.40 eV above that. The highest energy at which K 3p holds most of the states is −12.92 eV, and the next band begins 2.55 eV above that.", "The remaining notes are on the crystal's structure and ground state.", "The magnetic order is undecided, since the lowest states are too close to rank with confidence.", "The electrons with a U may settle in several states, and this is the lowest that a search found in this cell."]}, "run_times": {"this_property": ["Our DFT code, r²SCAN+U single point with density of states (20 atoms, 48 k-points, 567-point k-mesh for the density of states, spin-polarised): 2.5 min on 16 vCPUs (Intel Xeon)."]}}